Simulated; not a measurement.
{"material": "amorphous SiO₂/largely crystalline HfO₂ with an oxide layer of 50% Nb and 50% Tb", "family": "dipole layers between amorphous silica and largely crystalline hafnia", "design": {"dopant": "Nb", "codopant": "Tb", "share": 50}, "added_cations_1e14_per_cm2": {"Nb": 3.63, "Tb": 3.63}, "method": "Learned potentials made this structure. NEP89 quenched the two films, and PET-MAD relaxed them, and then, with every mass set to 25 u, melted the middle of the stack at 5000 K, held it at 3200 K for 4.5 ps, cooled it to 1400 K in 9 ps and then to 100 K, and relaxed it. r²SCAN in our DFT code at 500 eV (PAW, Γ point, dipole correction) then relaxed it for up to 12 steps, towards 0.12 eV/Å. Atoms tagged 0 stayed where the potentials put them, and those tagged 2 moved as one body. The undoped stacks' and crystalline oxides' values were calculated beforehand in our DFT code, with the same PAW files. A threshold shift is the vacuum step of a blank, which is the same stack with a layer of HfO₂, less this stack's. The learned potential is poor for open 4f shells, so it melted Y in place of Tb, and only the DFT relaxation tells the two apart. There Tb is trivalent, with its 4f electrons held in the core, so their levels are left out of the gap.", "check_against_measurements": "This method missed its check: for six elements, differences between mean shifts were 0.32 V off, where 0.25 was allowed and predicting no change gives 0.44. That supports a large change's direction, and not its size. The other quantities are unchecked. No measured shift was compared for Nb. No measured shift was compared for Tb.", "limits": "There is no silicon channel, gate metal or fixed charge, and the layer was put at the interface by hand. The potentials have no explicit long-range electrostatics. PET-MAD's energies favour large dipoles more than r²SCAN's do, so it probably exaggerates differences between layers. The slab's free faces can set its gap. The melt's height is fixed by an assumed volume for each oxide, which the added thickness mostly repeats.", "note": "This is one small glass. Its step scatters from glass to glass by 0.6 to 1.2 V, depending on the layer, so only the mean of many is a prediction. A state's shares are as our DFT code divides it among the atoms, and another division would give other shares.", "caution": "Some of these results are doubtful; see the notes after them.", "zero_of_the_shifts": "The blank only adds HfO₂ to HfO₂, which should shift nothing, yet its vacuum step lies 0.26 ± 0.05 V from that of the stack with no layer, for an unknown cause. So the zero of these shifts is unsure by about that much, and those from the blank were mostly more negative than the measured ones. This layer's mean shift is negative from the blank and positive from the stack with no layer, so the calculation doesn't show which way it moves a threshold.", "threshold_shift_of_all_cells_V": {"mean": -0.138, "standard_error": 0.072, "cells": 128, "mean_from_the_stack_with_no_layer": 0.127}, "r2SCAN": {"vacuum_step_hafnia_less_silica_eV": -1.245, "slab_gap_eV": 3.731, "highest_filled_state_shares": {"O": 0.95, "Si": 0.0, "Hf": 0.03, "Nb": 0.01, "Tb": 0.01}, "lowest_empty_state_shares": {"O": 0.31, "Si": 0.0, "Hf": 0.03, "Nb": 0.65, "Tb": 0.01}, "threshold_shift_V": -0.363, "largest_force_left_eV_per_angstrom": 0.102, "dopants": {"Nb": {"effective_coordination_number": 4.58, "oxygen_bond_angstrom": 1.917, "share_of_its_oxygens_on_Si": 0.12, "share_of_its_oxygens_on_Hf": 0.53}, "Tb": {"effective_coordination_number": 5.16, "oxygen_bond_angstrom": 2.254, "share_of_its_oxygens_on_Si": 0.32, "share_of_its_oxygens_on_Hf": 0.47}}, "Si_O_Si_bridges": 44, "oxygens_on_one_Si": 8, "O_O_bonds": 0}, "structure_from_the_learned_potentials": {"cell_angstrom": [10.5, 10.5, 29.0], "elements": "O O O Si O Si O Si O O O Si Si O Si O Si O O Si O O O Si Si O O O Si Si O Si O Si O Si O Si O Si O O Si O Si O O O O Si O O O O O O O O O O Si O Si O Si O O O O O Si O Hf Hf O Hf O O O O O O Hf O Hf Hf O Hf O Hf O O O O O Hf Hf Hf O O Hf O Hf O O O O Hf Hf O O O Hf O O O Hf O O Hf O O O Hf O O O O O O Hf O Hf O O O Hf O O Hf O O Hf O O O Nb O Nb O O O O Tb O O O O O Nb O Tb Tb Tb O Nb O O", "tags": "111010011010001111101001000000111001010101100100101101010011110010001110222112122122121111221112111212121121212122121122212221212111212212121221111111111111111111111111", "positions_angstrom": [[2.583, 5.904, 9.759], [3.564, 1.603, 11.504], [4.837, 0.313, 9.669], [3.048, 6.274, 8.287], [5.458, 5.817, 9.751], [3.704, 4.766, 5.822], [3.866, 1.414, 7.332], [3.689, 0.142, 10.762], [3.879, 0.955, 15.725], [5.513, 8.206, 5.207], [6.398, 4.833, 11.856], [8.765, 9.824, 6.14], [5.03, 0.634, 8.149], [2.208, 0.648, 5.383], [10.426, 7.948, 11.146], [4.269, 9.49, 11.721], [5.605, 7.196, 8.864], [6.74, 9.167, 12.437], [8.517, 1.336, 9.637], [8.962, 6.721, 6.331], [1.752, 2.634, 14.554], [8.94, 5.704, 7.611], [10.147, 10.12, 5.295], [0.431, 3.654, 14.751], [7.987, 1.631, 8.126], [7.657, 6.452, 5.36], [0.04, 3.918, 8.768], [5.44, 9.821, 7.258], [5.764, 9.775, 5.65], [8.961, 4.293, 8.407], [9.19, 8.405, 12.112], [5.569, 8.519, 11.531], [0.688, 1.259, 8.987], [3.611, 1.467, 5.732], [2.461, 5.691, 5.219], [5.083, 5.623, 11.343], [8.666, 0.412, 7.33], [8.806, 1.69, 11.186], [1.766, 6.825, 7.466], [1.049, 10.149, 9.027], [6.324, 6.992, 7.404], [7.87, 4.24, 9.648], [3.735, 3.107, 10.87], [6.371, 1.542, 8.199], [6.106, 6.777, 5.799], [8.803, 0.449, 12.22], [8.414, 3.063, 7.477], [5.112, 5.533, 5.396], [2.427, 10.168, 9.895], [1.471, 6.856, 5.857], [6.122, 8.285, 9.985], [0.161, 9.144, 9.978], [4.819, 0.511, 5.055], [3.796, 4.569, 11.695], [8.879, 8.308, 6.736], [5.267, 3.139, 10.234], [3.632, 4.993, 7.442], [3.628, 3.132, 5.409], [1.058, 7.544, 12.327], [10.247, 2.534, 11.083], [8.286, 9.518, 12.834], [4.986, 7.069, 12.046], [1.202, 9.896, 5.802], [1.726, 8.403, 5.322], [6.784, 3.701, 10.754], [1.096, 9.805, 7.406], [4.09, 7.516, 8.485], [7.354, 10.024, 5.323], [7.544, 2.587, 11.638], [2.175, 3.233, 10.198], [0.671, 2.69, 9.715], [10.402, 6.494, 5.589], [4.133, 9.396, 23.511], [9.39, 9.391, 23.523], [5.28, 0.643, 23.945], [3.053, 9.448, 19.852], [4.316, 4.179, 20.037], [0.354, 2.391, 22.126], [9.435, 0.366, 16.821], [5.606, 5.895, 22.126], [5.276, 4.146, 23.94], [4.322, 9.691, 18.157], [4.129, 5.892, 23.51], [8.136, 2.391, 21.94], [5.733, 0.682, 18.719], [1.471, 0.643, 22.408], [6.992, 7.64, 20.254], [0.475, 7.59, 18.351], [1.752, 4.144, 20.194], [8.445, 5.953, 19.818], [0.357, 9.393, 22.128], [8.131, 5.894, 21.939], [4.286, 0.68, 20.169], [9.548, 4.173, 19.992], [7.016, 4.173, 20.217], [1.466, 7.642, 22.404], [5.841, 4.072, 18.564], [3.184, 2.451, 19.836], [9.614, 7.624, 20.103], [2.84, 0.648, 23.883], [0.53, 0.836, 18.293], [0.033, 7.637, 23.938], [3.159, 5.905, 19.783], [5.276, 7.643, 23.941], [6.887, 0.472, 16.326], [7.005, 0.623, 20.336], [8.094, 0.643, 23.901], [5.61, 7.736, 18.269], [4.131, 2.392, 23.513], [4.265, 7.684, 19.795], [2.879, 5.889, 21.921], [3.667, 3.988, 16.208], [1.467, 4.141, 22.406], [2.885, 9.404, 21.923], [7.15, 2.274, 18.416], [5.611, 9.396, 22.131], [8.524, 2.364, 19.87], [8.905, 6.175, 15.202], [2.836, 4.144, 23.879], [9.388, 2.388, 23.523], [0.351, 5.89, 22.123], [1.033, 7.948, 16.349], [8.091, 7.644, 23.896], [6.721, 4.144, 22.422], [0.033, 4.14, 23.94], [7.073, 6.08, 18.237], [2.884, 2.391, 21.922], [4.636, 2.384, 18.271], [2.837, 7.645, 23.873], [9.822, 2.556, 18.127], [8.365, 9.24, 19.814], [8.469, 9.439, 14.467], [9.385, 5.889, 23.522], [6.888, 9.451, 18.37], [8.09, 4.142, 23.896], [8.14, 9.401, 21.94], [0.518, 4.289, 18.399], [0.037, 0.64, 23.943], [1.778, 7.642, 20.231], [6.726, 0.644, 22.425], [1.854, 5.937, 18.256], [5.61, 2.393, 22.132], [6.721, 7.644, 22.423], [9.765, 5.898, 18.157], [9.216, 8.685, 17.912], [6.96, 7.852, 16.434], [7.383, 5.97, 16.126], [1.724, 0.772, 20.164], [4.01, 5.86, 15.924], [1.49, 0.723, 16.514], [2.755, 6.342, 14.734], [4.212, 7.669, 16.666], [9.505, 0.513, 19.714], [8.311, 2.27, 16.356], [0.69, 4.245, 16.28], [7.069, 4.145, 16.678], [1.95, 2.527, 18.148], [9.534, 2.877, 14.737], [1.597, 9.439, 18.401], [8.101, 9.583, 16.409], [4.619, 5.704, 18.054], [2.803, 9.426, 16.461], [1.326, 5.47, 11.373], [0.545, 6.815, 14.527], [10.2, 6.518, 10.468], [2.716, 2.253, 16.122], [0.6, 4.812, 13.595], [5.726, 5.844, 15.11]]}, "structure_after_r2SCAN": {"cell_angstrom": [10.5, 10.5, 29.0], "elements": "O O O Si O Si O Si O O O Si Si O Si O Si O O Si O O O Si Si O O O Si Si O Si O Si O Si O Si O Si O O Si O Si O O O O Si O O O O O O O O O O Si O Si O Si O O O O O Si O Hf Hf O Hf O O O O O O Hf O Hf Hf O Hf O Hf O O O O O Hf Hf Hf O O Hf O Hf O O O O Hf Hf O O O Hf O O O Hf O O Hf O O O Hf O O O O O O Hf O Hf O O O Hf O O Hf O O Hf O O O Nb O Nb O O O O Tb O O O O O Nb O Tb Tb Tb O Nb O O", "tags": "111010011010001111101001000000111001010101100100101101010011110010001110222112122122121111221112111212121121212122121122212221212111212212121221111111111111111111111111", "positions_angstrom": [[2.682, 5.896, 9.766], [3.539, 1.654, 11.51], [4.725, 0.321, 9.649], [3.048, 6.274, 8.287], [5.506, 5.839, 9.738], [3.704, 4.766, 5.822], [3.866, 1.414, 7.332], [3.587, 0.202, 10.76], [3.764, 1.198, 14.93], [5.513, 8.206, 5.207], [6.41, 4.882, 11.848], [8.765, 9.824, 6.14], [5.03, 0.634, 8.149], [2.208, 0.648, 5.383], [10.124, 8.038, 10.644], [4.123, 9.512, 11.7], [5.606, 7.215, 8.854], [6.581, 9.307, 12.369], [8.529, 1.398, 9.622], [8.962, 6.721, 6.331], [1.673, 2.944, 13.705], [8.94, 5.704, 7.611], [10.147, 10.12, 5.295], [0.269, 3.807, 13.989], [7.987, 1.631, 8.126], [7.657, 6.452, 5.36], [0.04, 3.918, 8.768], [5.44, 9.821, 7.258], [5.764, 9.775, 5.65], [8.961, 4.293, 8.407], [8.722, 8.342, 11.406], [5.451, 8.581, 11.46], [0.71, 1.364, 8.798], [3.611, 1.467, 5.732], [2.461, 5.691, 5.219], [5.072, 5.65, 11.321], [8.666, 0.412, 7.33], [8.848, 1.736, 11.165], [1.766, 6.825, 7.466], [1.0, 10.267, 8.95], [6.324, 6.992, 7.404], [7.904, 4.257, 9.669], [3.747, 3.151, 10.863], [6.371, 1.542, 8.199], [6.106, 6.777, 5.799], [8.818, 0.398, 12.061], [8.414, 3.063, 7.477], [5.112, 5.533, 5.396], [2.27, 10.248, 9.965], [1.471, 6.856, 5.857], [6.048, 8.369, 9.936], [-0.074, 9.357, 9.723], [4.819, 0.511, 5.055], [3.828, 4.58, 11.684], [8.879, 8.308, 6.736], [5.3, 3.141, 10.251], [3.632, 4.993, 7.442], [3.628, 3.132, 5.409], [0.687, 7.703, 11.861], [10.323, 2.497, 11.03], [8.198, 9.446, 12.434], [4.932, 7.12, 11.962], [1.202, 9.896, 5.802], [1.726, 8.403, 5.322], [6.8, 3.729, 10.77], [1.096, 9.805, 7.406], [4.09, 7.516, 8.485], [7.354, 10.024, 5.323], [7.595, 2.632, 11.655], [2.224, 3.247, 10.1], [0.727, 2.696, 9.666], [10.402, 6.494, 5.589], [4.03, 9.64, 22.667], [9.287, 9.635, 22.679], [5.177, 0.887, 23.101], [2.972, 9.688, 19.014], [4.205, 4.388, 19.226], [0.251, 2.635, 21.282], [9.3, 0.565, 16.085], [5.503, 6.139, 21.282], [5.173, 4.39, 23.096], [4.258, 9.927, 17.337], [4.026, 6.136, 22.666], [8.033, 2.635, 21.096], [5.606, 0.909, 17.944], [1.368, 0.887, 21.564], [6.868, 7.875, 19.363], [0.424, 7.825, 17.588], [1.653, 4.404, 19.346], [8.364, 6.183, 18.976], [0.254, 9.637, 21.284], [8.028, 6.139, 21.095], [4.175, 0.9, 19.379], [9.446, 4.401, 19.165], [6.918, 4.379, 19.374], [1.363, 7.886, 21.56], [5.723, 4.271, 17.744], [3.066, 2.676, 19.008], [9.503, 7.859, 19.343], [2.737, 0.892, 23.04], [0.417, 1.067, 17.469], [-0.07, 7.881, 23.094], [3.094, 6.131, 18.949], [5.173, 7.887, 23.097], [6.879, 0.579, 15.28], [6.907, 0.856, 19.515], [7.991, 0.887, 23.057], [5.513, 7.978, 17.481], [4.028, 2.636, 22.669], [4.15, 7.946, 19.008], [2.776, 6.134, 21.077], [3.448, 4.191, 15.613], [1.364, 4.385, 21.562], [2.782, 9.648, 21.079], [7.042, 2.452, 17.572], [5.508, 9.64, 21.287], [8.409, 2.593, 19.027], [8.519, 6.18, 14.376], [2.733, 4.388, 23.035], [9.285, 2.633, 22.679], [0.248, 6.134, 21.279], [0.872, 8.22, 15.622], [7.988, 7.888, 23.052], [6.618, 4.388, 21.578], [-0.07, 4.384, 23.096], [7.028, 6.226, 17.375], [2.78, 2.635, 21.078], [4.523, 2.583, 17.485], [2.734, 7.889, 23.029], [9.699, 2.783, 17.32], [8.277, 9.481, 19.011], [8.737, 9.084, 13.941], [9.282, 6.133, 22.678], [6.826, 9.735, 17.521], [7.987, 4.386, 23.052], [8.037, 9.645, 21.096], [0.414, 4.49, 17.593], [-0.066, 0.884, 23.099], [1.67, 7.853, 19.368], [6.622, 0.888, 21.581], [1.874, 6.143, 17.316], [5.507, 2.637, 21.288], [6.618, 7.888, 21.579], [9.758, 6.15, 17.389], [9.123, 8.86, 17.165], [6.737, 8.031, 15.662], [6.996, 6.107, 15.293], [1.612, 1.016, 19.345], [3.572, 6.094, 15.318], [1.321, 0.981, 15.644], [2.34, 6.504, 14.099], [3.96, 7.891, 15.973], [9.404, 0.737, 18.894], [8.144, 2.439, 15.492], [0.476, 4.382, 15.512], [6.76, 4.267, 15.825], [1.826, 2.724, 17.333], [9.473, 2.89, 13.892], [1.53, 9.709, 17.567], [8.029, 9.707, 15.696], [4.582, 5.982, 17.354], [2.678, 9.668, 15.577], [1.008, 5.55, 10.941], [0.079, 7.079, 13.937], [10.061, 6.658, 9.855], [2.573, 2.478, 15.301], [0.256, 5.045, 12.95], [5.267, 6.034, 14.442]]}, "notes_on_the_results": {"known_limit": "Where our DFT code holds a lanthanide's 4f shell in the core, it uses pslibrary's PAW files with an added f projector. That projector was set by agreement with VASP, so a repeat in VASP isn't wholly independent. "}, "run_times": ["melt and quench of 2 cells with the learned potential PET-MAD, 64 runs (168 atoms): 2,110 to 5,756 s each on 4 vCPUs (AMD EPYC, Intel Xeon).", "r²SCAN relaxation in our DFT code, 128 runs (168 atoms): 141 to 1,227 s each on 16 vCPUs (AMD EPYC, Intel Xeon).", "HSE06 single point in our DFT code, 4 runs (168 atoms): 643 to 1,823 s each on 16 vCPUs (AMD EPYC, Intel Xeon)."]}